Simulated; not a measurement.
{"formula": "LiTaOsGe", "space_group": "F-43m", "property": "relaxed structure and formation energy", "method": {"name": "r²SCAN", "program": "dft", "known_error": "On alloys and other crystals with few anions or none in our tests, it missed measured formation enthalpies by 0.05 eV per atom and volumes by 1.5% on average. Its competing phases and elements may have used any of our builds. Put on one zero, their energies agreed within 0.13 meV per atom in nine of ten, but about one magnetic run in fifty ended in another state."}, "notes": ["A learned potential took the relaxation's first steps, and DFT finished it. No distortion of lower symmetry was looked for, except any that an order of spins or orbitals brings, so the crystal may be unstable against one.", "The values with spin–orbit coupling rest on a further run, with no atom moved. All the others leave it out.", "The hull is built from a list of measured and predicted phases of these elements, in the same method. Most of those were relaxed by a learned potential and then loosely by DFT, which in a few left the potential's cell as it was.", "In our tests the cohesive energies of 22 transition metals missed by 0.4 eV per atom on average, and a compound carries its elements' errors in proportion.", "The formation energy is relative to bcc Li, bcc Ta, hcp Os and diamond Ge.", "Our list of phases has no other structure of this formula, so none was compared.", "In an intermetallic compound, boride, carbide or silicide of a transition metal, the gap in r²SCAN can be too wide as well as too narrow."], "values": {"formation_energy_eV_per_atom": -0.393, "energy_above_hull_meV_per_atom": 0, "cohesive_energy_eV_per_atom": 5.78, "band_gap_eV": 0.81, "gap_is_direct": false, "least_direct_gap_eV": 1.9, "density_g_per_cm3": 13.11, "volume_Å3_per_atom": 14.28, "magnetic_order": "none", "formation_energy_with_spin_orbit_eV_per_atom": -0.39, "band_gap_with_spin_orbit_eV": 0.74, "least_direct_gap_with_spin_orbit_eV": 1.71, "dimensions_of_bonding": 3, "is_polar": false, "nearest_neighbours_Å": {"Li–Ge": 2.65, "Li–Ta": 2.65, "Ta–Os": 2.65}, "neighbours": {"Li": "4 Ta at 2.65 Å, 4 Ge at 2.65 Å and 6 Os at 3.06 Å", "Ta": "4 Li at 2.65 Å, 4 Os at 2.65 Å and 6 Ge at 3.06 Å", "Os": "4 Ta at 2.65 Å, 4 Ge at 2.65 Å and 6 Li at 3.06 Å", "Ge": "4 Li at 2.65 Å, 4 Os at 2.65 Å and 6 Ta at 3.06 Å"}, "lowest_mixture_of_other_formulas": [{"formula": "LiTa3Os4", "space_group": "I4/mmm", "share_of_atoms": 0.458, "formation_energy_eV_per_atom": -0.399, "structure_is_by_analogy": true}, {"formula": "LiGe", "space_group": "I4_1/a", "share_of_atoms": 0.385, "formation_energy_eV_per_atom": -0.302, "structure_is_from": "the Materials Project"}, {"formula": "Ta5Ge3", "space_group": "I4/mcm", "share_of_atoms": 0.097, "formation_energy_eV_per_atom": -0.418, "structure_is_from": "our own calculations"}, {"formula": "Ta5Os6Ge6", "space_group": "Cm", "share_of_atoms": 0.059, "formation_energy_eV_per_atom": -0.272, "structure_is_from": "our own calculations"}], "energy_above_that_mixture_meV_per_atom": -37}, "structure": {"cell": {"a": 6.113}, "sites": [["Li", "4a", 0, 0, 0], ["Ta", "4c", 0.25, 0.25, 0.25], ["Os", "4b", 0.5, 0.5, 0.5], ["Ge", "4d", 0.75, 0.75, 0.75]], "relaxed_in": "r²SCAN", "before_relaxation": {"source": "a calculated one from the Alexandria database", "space_group": "F-43m", "cell": {"a": 6.154}, "sites": [["Li", "4a", 0, 0, 0], ["Ta", "4c", 0.25, 0.25, 0.25], ["Os", "4b", 0.5, 0.5, 0.5], ["Ge", "4d", 0.75, 0.75, 0.75]]}}, "notes_on_the_results": {"notes": ["No moments survive from a start with parallel spins.", "The band gap is indirect, from L to X. The least direct gap lies at L."]}, "run_times": {"relaxation_and_ground_state": ["The learned potential PET-MAD, first guess at the structure, which DFT may not use (4 atoms): 15 s on 4 vCPUs (Intel Xeon).", "r²SCAN single point, 3 runs (4 atoms): from 3 s (9×9×9 k-mesh) to 6 s (6×6×6 k-mesh, spin-polarised) on 4 vCPUs (Intel Xeon), summing to 12 s.", "r²SCAN relaxation (4 atoms, 7×7×7 k-mesh, 5 steps): 6 s on 4 vCPUs (Intel Xeon).", "r²SCAN single point with band energies, 2 runs (4 atoms, 6×6×6 k-mesh): 5 s (bands at 47 k-points) and 5 s (bands at 21 k-points) on 4 vCPUs (Intel Xeon).", "r²SCAN+SOC single point with band energies (4 atoms, 5×5×5 k-mesh, bands at 9 k-points): 4 s on 4 vCPUs (Intel Xeon).", "Together these used 3.1 vCPU-minutes."]}}